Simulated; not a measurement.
{"formula": "Cs2MgBe2Se4", "space_group": "C2/m", "property": "spin–orbit splittings at the band edges", "method": {"name": "r²SCAN with spin–orbit coupling", "program": "dft", "known_error": "In our tests on 11 semiconductors with no atom heavier than tellurium, r²SCAN's split-off energies were typically 5% under the measured ones (in Carrier and Wei, arXiv:cond-mat/0403409), while its gaps are usually too narrow, and its spin splittings have had only one test against measurement (Sakano et al., arXiv:1205.3005)."}, "notes": ["The bands, and so the gap, were made self-consistent with spin–orbit coupling, with no atom moved.", "The crystal has an inversion, which with time reversal keeps every level twofold, so no band's spins are split.", "Coordinates of k are in the reciprocal axes of the conventional cell.", "The remaining notes are on the crystal's structure and ground state.", "The gap in r²SCAN+rVV10 is typically 20 to 30% too narrow, by our tests."], "structure": {"cell": {"a": 15.058, "b": 3.869, "c": 8.142, "beta": 107.57}, "sites": [["Cs", "4i", 0.1314, 0, 0.5329], ["Mg", "2a", 0, 0, 0], ["Be", "4i", 0.3258, 0, 0.0256], ["Se", "4i", 0.2035, 0, 0.1428], ["Se", "4i", 0.4684, 0, 0.2038]], "relaxed_in": "r²SCAN+rVV10", "starting_structure": "a calculated one from the Alexandria database"}, "values": {"r²SCAN_gap_without_the_coupling_eV": 2.97, "r²SCAN_gap_with_the_coupling_eV": 2.96, "valence_top_at": "near k = (0.52, 0, −0.37)", "conduction_bottom_at": "zone-boundary point k = (0, 0, 0.5)", "valence_spin_splitting_meV": 0, "valence_spin_splitting_coefficient_α_eV_Å": 0, "conduction_spin_splitting_meV": 0, "conduction_spin_splitting_coefficient_α_eV_Å": 0}, "ground_state": {"method": "r²SCAN+rVV10", "program": "dft", "energy_above_hull_meV_per_atom": 38, "magnetic_order": "none"}, "notes_on_the_results": {"notes": ["Without the coupling, neither edge is a threefold level that lies clear of the other bands, so no split-off energy is given."]}, "run_times": {"this_property": ["r²SCAN single point, 2 runs (9 atoms): 6 s (48 k-points) and 13 s (200 k-points) on 4 vCPUs (Intel Xeon).", "r²SCAN single point with band energies, 2 runs (9 atoms, 48 k-points): 12 s (bands at 33 k-points) and 18 s (bands at 100 k-points) on 4 vCPUs (Intel Xeon).", "r²SCAN+SOC single point with band energies (9 atoms, 48 k-points, with a search for the band edges over many further k-points): 16 s on 16 vCPUs (Intel Xeon).", "Together these used 7.5 vCPU-minutes."]}}